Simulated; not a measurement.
{"material": "amorphous B₀.₉Nb₀.₁O₁.₆ on 4H-SiC", "family": "amorphous insulators on GaN and silicon carbide", "design": {"channel": "4H-SiC", "host": "B", "guest": "Nb", "share": 0.1, "nitrogen": 0}, "what": "one periodic stack of amorphous B₀.₉Nb₀.₁O₁.₆ and 4H-SiC(0001), with two interfaces", "formula": "Nb5B41C120H24O86Si120", "method": "Quenched from the melt with the learned potential PET-MAD, and partly relaxed in r²SCAN with the channel's inner planes held. The barriers use this stack's line-up, HSE06 edges for the channel, and dielectric-dependent PBE0 edges for the vibrating glass. The channel is two mirrored halves, whose backs are capped with hydrogen and face each other across a gap.", "check_against_measurements": {"summary": "Barriers for holes were compared with 18 photoemission values from three groups, mostly of simple oxides on GaN. A change of insulator within one group's values was 0.63 eV off, against 1.03 eV for predicting no change, but among the metal oxides alone it was hardly better than predicting no change. Barriers for electrons failed the same check (1.6 eV off, no better than no change), and oxynitrides, the interface's own dipole and the other properties are unchecked.", "properties": {"barrier for holes": {"bar": "missed, with an error in a change of 0.63 eV, where 0.5 was allowed and predicting no change gives 1.03", "least_change_taken_as_resolved": "0.65 eV"}}, "failed": {"barrier for electrons": "an error in a change of 1.63 eV, against a bar of 0.50 and 1.60 for predicting no change"}}, "known_limit": "Against 12 measured cases on GaN and SiC, ten of this method's conduction edges were within about 0.8 eV, as often high as low. MgO's was about 3 eV too low, and that of an oxide of Al and Ti 1.5 eV too high. So a change in the barrier for electrons between insulators was no better than predicting none.", "caveats": ["By our own rule, a cell is partly crystallised if its cations' strongest Bragg peak is over half a perfect crystal's. Glassy ones have 0.15 to 0.4 of it, and some lie between.", "The hybrid's gaps of these glasses can miss those of real films by about 2 eV either way. Silica's is 9.9 eV against a measured 8.9 (Afanas'ev and Stesmans, 2000), and MgO's barriers on GaN are 2.3 eV for holes and 0.1 for electrons, against a measured 1.2 and 2.8 (Supardan and colleagues, 2019)."], "quench_ps": 13.8, "partly_crystallised": false, "strongest_bragg_peak_of_the_cations": 0.218, "barriers_ev": {"electrons": 1.635, "holes": 3.191}, "r2scan_gap_at_one_k_point_ev": 2.591, "largest_force_left_ev_angstrom": 0.077, "structure_from_learned_potential": {"lattice_angstrom": [[9.228, 5.328, 0.0], [-9.228, 5.328, 0.0], [0.0, 0.0, 46.16]], "sites_fractional": [["Si", 0.9934, 0.5031, 0.5941], ["Si", 0.169, 0.8332, 0.5943], ["Si", 0.99, 0.9967, 0.595], ["Si", 0.1652, 0.3382, 0.5955], ["Si", 0.3308, 0.6739, 0.5941], ["Si", 0.3351, 0.1704, 0.5938], ["Si", 0.4993, 0.4991, 0.5932], ["Si", 0.6674, 0.8352, 0.5921], ["Si", 0.5073, 0.0065, 0.5934], ["Si", 0.6615, 0.3352, 0.5916], ["Si", 0.8342, 0.6652, 0.5931], ["Si", 0.8278, 0.1674, 0.5931], ["C", 0.1626, 0.6658, 0.5796], ["C", 0.3355, 0.0022, 0.5812], ["C", 0.1628, 0.1664, 0.5828], ["C", 0.3332, 0.5048, 0.5816], ["C", 0.5004, 0.836, 0.58], ["C", 0.4963, 0.3342, 0.5777], ["C", 0.667, 0.6668, 0.5804], ["C", 0.8317, 0.0031, 0.579], ["C", 0.6666, 0.1715, 0.5787], ["C", 0.8297, 0.4994, 0.5788], ["C", 0.0014, 0.8355, 0.5811], ["C", 0.9974, 0.3357, 0.5815], ["Si", 0.1656, 0.6662, 0.5391], ["Si", 0.3339, 0.0005, 0.5396], ["Si", 0.1657, 0.1665, 0.5402], ["Si", 0.3332, 0.5008, 0.5398], ["Si", 0.4999, 0.8338, 0.5391], ["Si", 0.4993, 0.3333, 0.5382], ["Si", 0.6666, 0.6661, 0.5392], ["Si", 0.8333, 0.0008, 0.5388], ["Si", 0.6666, 0.1674, 0.5385], ["Si", 0.8328, 0.4998, 0.5386], ["Si", 0.0005, 0.8339, 0.5396], ["Si", 0.9997, 0.3339, 0.5398], ["C", 0.1667, 0.5, 0.5256], ["C", 0.3333, 0.8333, 0.5256], ["C", 0.1667, 1.0, 0.5256], ["C", 0.3333, 0.3333, 0.5256], ["C", 0.5, 0.6667, 0.5256], ["C", 0.5, 0.1667, 0.5256], ["C", 0.6667, 0.5, 0.5256], ["C", 0.8333, 0.8333, 0.5256], ["C", 0.6667, 1.0, 0.5256], ["C", 0.8333, 0.3333, 0.5256], ["C", 0.0, 0.6667, 0.5256], ["C", 0.0, 0.1667, 0.5256], ["Si", 0.1667, 0.5, 0.4846], ["Si", 0.3333, 0.8333, 0.4846], ["Si", 0.1667, 1.0, 0.4846], ["Si", 0.3333, 0.3333, 0.4846], ["Si", 0.5, 0.6667, 0.4846], ["Si", 0.5, 0.1667, 0.4846], ["Si", 0.6667, 0.5, 0.4846], ["Si", 0.8333, 0.8333, 0.4846], ["Si", 0.6667, 1.0, 0.4846], ["Si", 0.8333, 0.3333, 0.4846], ["Si", 0.0, 0.6667, 0.4846], ["Si", 0.0, 0.1667, 0.4846], ["C", 0.1667, 0.6667, 0.4709], ["C", 0.3333, 0.0, 0.4709], ["C", 0.1667, 0.1667, 0.4709], ["C", 0.3333, 0.5, 0.4709], ["C", 0.5, 0.8333, 0.4709], ["C", 0.5, 0.3333, 0.4709], ["C", 0.6667, 0.6667, 0.4709], ["C", 0.8333, 0.0, 0.4709], ["C", 0.6667, 0.1667, 0.4709], ["C", 0.8333, 0.5, 0.4709], ["C", 0.0, 0.8333, 0.4709], ["C", 0.0, 0.3333, 0.4709], ["Si", 0.1667, 0.6667, 0.43], ["Si", 0.3333, 0.0, 0.43], ["Si", 0.1667, 0.1667, 0.43], ["Si", 0.3333, 0.5, 0.43], ["Si", 0.5, 0.8333, 0.43], ["Si", 0.5, 0.3333, 0.43], ["Si", 0.6667, 0.6667, 0.43], ["Si", 0.8333, 0.0, 0.43], ["Si", 0.6667, 0.1667, 0.43], ["Si", 0.8333, 0.5, 0.43], ["Si", 0.0, 0.8333, 0.43], ["Si", 0.0, 0.3333, 0.43], ["C", 1.0, 0.5, 0.4165], ["C", 0.1667, 0.8333, 0.4165], ["C", 0.0, 0.0, 0.4165], ["C", 0.1667, 0.3333, 0.4165], ["C", 0.3333, 0.6667, 0.4165], ["C", 0.3333, 0.1667, 0.4165], ["C", 0.5, 0.5, 0.4165], ["C", 0.6667, 0.8333, 0.4165], ["C", 0.5, 1.0, 0.4165], ["C", 0.6667, 0.3333, 0.4165], ["C", 0.8333, 0.6667, 0.4165], ["C", 0.8333, 0.1667, 0.4165], ["Si", 1.0, 0.5, 0.3755], ["Si", 0.1667, 0.8333, 0.3755], ["Si", 0.0, 0.0, 0.3755], ["Si", 0.1667, 0.3333, 0.3755], ["Si", 0.3333, 0.6667, 0.3755], ["Si", 0.3333, 0.1667, 0.3755], ["Si", 0.5, 0.5, 0.3755], ["Si", 0.6667, 0.8333, 0.3755], ["Si", 0.5, 1.0, 0.3755], ["Si", 0.6667, 0.3333, 0.3755], ["Si", 0.8333, 0.6667, 0.3755], ["Si", 0.8333, 0.1667, 0.3755], ["C", 0.1667, 0.6667, 0.3618], ["C", 0.3333, 0.0, 0.3618], ["C", 0.1667, 0.1667, 0.3618], ["C", 0.3333, 0.5, 0.3618], ["C", 0.5, 0.8333, 0.3618], ["C", 0.5, 0.3333, 0.3618], ["C", 0.6667, 0.6667, 0.3618], ["C", 0.8333, 0.0, 0.3618], ["C", 0.6667, 0.1667, 0.3618], ["C", 0.8333, 0.5, 0.3618], ["C", 0.0, 0.8333, 0.3618], ["C", 0.0, 0.3333, 0.3618], ["H", 0.1667, 0.6667, 0.3387], ["H", 0.3333, 0.0, 0.3387], ["H", 0.1667, 0.1667, 0.3387], ["H", 0.3333, 0.5, 0.3387], ["H", 0.5, 0.8333, 0.3387], ["H", 0.5, 0.3333, 0.3387], ["H", 0.6667, 0.6667, 0.3387], ["H", 0.8333, 0.0, 0.3387], ["H", 0.6667, 0.1667, 0.3387], ["H", 0.8333, 0.5, 0.3387], ["H", 0.0, 0.8333, 0.3387], ["H", 0.0, 0.3333, 0.3387], ["Si", 0.0025, 0.4953, 0.9995], ["Si", 0.1594, 0.831, 0.0012], ["Si", 0.9978, 0.0045, 0.001], ["Si", 0.1666, 0.3388, 0.0005], ["Si", 0.335, 0.6736, 0.0002], ["Si", 0.3362, 0.1675, 0.0007], ["Si", 0.499, 0.5005, 0.0017], ["Si", 0.666, 0.8312, 0.9999], ["Si", 0.4962, 0.9941, 0.9998], ["Si", 0.6596, 0.3297, 0.9994], ["Si", 0.8381, 0.6706, 0.9995], ["Si", 0.8353, 0.1637, 0.0009], ["C", 0.1643, 0.6658, 0.0137], ["C", 0.3306, 0.9974, 0.0134], ["C", 0.1688, 0.1703, 0.0127], ["C", 0.3334, 0.5047, 0.0137], ["C", 0.5022, 0.8336, 0.0144], ["C", 0.4992, 0.3337, 0.015], ["C", 0.6695, 0.6666, 0.0132], ["C", 0.8301, 0.9973, 0.0148], ["C", 0.6652, 0.1646, 0.012], ["C", 0.8333, 0.4982, 0.0113], ["C", 0.9983, 0.8371, 0.0145], ["C", 0.9986, 0.3313, 0.0148], ["Si", 0.1662, 0.6662, 0.0546], ["Si", 0.3328, 0.9994, 0.0545], ["Si", 0.1672, 0.1675, 0.0543], ["Si", 0.3331, 0.501, 0.0546], ["Si", 0.5006, 0.8335, 0.0548], ["Si", 0.5, 0.3334, 0.0551], ["Si", 0.6677, 0.6671, 0.0545], ["Si", 0.8324, 0.9992, 0.055], ["Si", 0.6663, 0.1662, 0.054], ["Si", 0.8333, 0.4996, 0.0537], ["Si", 0.9994, 0.8341, 0.055], ["Si", 0.9997, 0.3331, 0.055], ["C", 0.1667, 0.5, 0.0681], ["C", 0.3333, 0.8333, 0.0681], ["C", 0.1667, 1.0, 0.0681], ["C", 0.3333, 0.3333, 0.0681], ["C", 0.5, 0.6667, 0.0681], ["C", 0.5, 0.1667, 0.0681], ["C", 0.6667, 0.5, 0.0681], ["C", 0.8333, 0.8333, 0.0681], ["C", 0.6667, 1.0, 0.0681], ["C", 0.8333, 0.3333, 0.0681], ["C", 0.0, 0.6667, 0.0681], ["C", 0.0, 0.1667, 0.0681], ["Si", 0.1667, 0.5, 0.1091], ["Si", 0.3333, 0.8333, 0.1091], ["Si", 0.1667, 1.0, 0.1091], ["Si", 0.3333, 0.3333, 0.1091], ["Si", 0.5, 0.6667, 0.1091], ["Si", 0.5, 0.1667, 0.1091], ["Si", 0.6667, 0.5, 0.1091], ["Si", 0.8333, 0.8333, 0.1091], ["Si", 0.6667, 1.0, 0.1091], ["Si", 0.8333, 0.3333, 0.1091], ["Si", 0.0, 0.6667, 0.1091], ["Si", 0.0, 0.1667, 0.1091], ["C", 0.1667, 0.6667, 0.1228], ["C", 0.3333, 0.0, 0.1228], ["C", 0.1667, 0.1667, 0.1228], ["C", 0.3333, 0.5, 0.1228], ["C", 0.5, 0.8333, 0.1228], ["C", 0.5, 0.3333, 0.1228], ["C", 0.6667, 0.6667, 0.1228], ["C", 0.8333, 0.0, 0.1228], ["C", 0.6667, 0.1667, 0.1228], ["C", 0.8333, 0.5, 0.1228], ["C", 0.0, 0.8333, 0.1228], ["C", 0.0, 0.3333, 0.1228], ["Si", 0.1667, 0.6667, 0.1637], ["Si", 0.3333, 0.0, 0.1637], ["Si", 0.1667, 0.1667, 0.1637], ["Si", 0.3333, 0.5, 0.1637], ["Si", 0.5, 0.8333, 0.1637], ["Si", 0.5, 0.3333, 0.1637], ["Si", 0.6667, 0.6667, 0.1637], ["Si", 0.8333, 0.0, 0.1637], ["Si", 0.6667, 0.1667, 0.1637], ["Si", 0.8333, 0.5, 0.1637], ["Si", 0.0, 0.8333, 0.1637], ["Si", 0.0, 0.3333, 0.1637], ["C", 1.0, 0.5, 0.1772], ["C", 0.1667, 0.8333, 0.1772], ["C", 0.0, 0.0, 0.1772], ["C", 0.1667, 0.3333, 0.1772], ["C", 0.3333, 0.6667, 0.1772], ["C", 0.3333, 0.1667, 0.1772], ["C", 0.5, 0.5, 0.1772], ["C", 0.6667, 0.8333, 0.1772], ["C", 0.5, 1.0, 0.1772], ["C", 0.6667, 0.3333, 0.1772], ["C", 0.8333, 0.6667, 0.1772], ["C", 0.8333, 0.1667, 0.1772], ["Si", 1.0, 0.5, 0.2182], ["Si", 0.1667, 0.8333, 0.2182], ["Si", 0.0, 0.0, 0.2182], ["Si", 0.1667, 0.3333, 0.2182], ["Si", 0.3333, 0.6667, 0.2182], ["Si", 0.3333, 0.1667, 0.2182], ["Si", 0.5, 0.5, 0.2182], ["Si", 0.6667, 0.8333, 0.2182], ["Si", 0.5, 1.0, 0.2182], ["Si", 0.6667, 0.3333, 0.2182], ["Si", 0.8333, 0.6667, 0.2182], ["Si", 0.8333, 0.1667, 0.2182], ["C", 0.1667, 0.6667, 0.2318], ["C", 0.3333, 0.0, 0.2318], ["C", 0.1667, 0.1667, 0.2318], ["C", 0.3333, 0.5, 0.2318], ["C", 0.5, 0.8333, 0.2318], ["C", 0.5, 0.3333, 0.2318], ["C", 0.6667, 0.6667, 0.2318], ["C", 0.8333, 0.0, 0.2318], ["C", 0.6667, 0.1667, 0.2318], ["C", 0.8333, 0.5, 0.2318], ["C", 0.0, 0.8333, 0.2318], ["C", 0.0, 0.3333, 0.2318], ["H", 0.1667, 0.6667, 0.255], ["H", 0.3333, 0.0, 0.255], ["H", 0.1667, 0.1667, 0.255], ["H", 0.3333, 0.5, 0.255], ["H", 0.5, 0.8333, 0.255], ["H", 0.5, 0.3333, 0.255], ["H", 0.6667, 0.6667, 0.255], ["H", 0.8333, 0.0, 0.255], ["H", 0.6667, 0.1667, 0.255], ["H", 0.8333, 0.5, 0.255], ["H", 0.0, 0.8333, 0.255], ["H", 0.0, 0.3333, 0.255], ["O", 0.2186, 0.669, 0.8312], ["O", 0.7949, 0.0231, 0.7812], ["O", 0.9421, 0.853, 0.7029], ["O", 0.3626, 0.7204, 0.7354], ["B", 0.285, 0.7919, 0.6432], ["O", 0.1749, 0.0725, 0.7029], ["B", 0.1272, 0.012, 0.7626], ["O", 0.7421, 0.3058, 0.7199], ["O", 0.3236, 0.0134, 0.8961], ["O", 0.6632, 0.825, 0.9642], ["B", 0.4477, 0.2276, 0.7718], ["O", 0.3658, 0.5095, 0.7521], ["Nb", 0.7959, 0.1757, 0.7056], ["O", 0.6334, 0.3366, 0.6272], ["Nb", 0.6924, 0.811, 0.9228], ["O", 0.0188, 0.4799, 0.9641], ["O", 0.3271, 0.7034, 0.6288], ["O", 0.6994, 0.4539, 0.8863], ["B", 0.0032, 0.7541, 0.9505], ["B", 0.3172, 0.7738, 0.7571], ["O", 0.8227, 0.7776, 0.901], ["O", 0.9487, 0.8642, 0.835], ["O", 0.1618, 0.3521, 0.6304], ["O", 0.0761, 0.1495, 0.8173], ["O", 0.1307, 0.8164, 0.966], ["O", 0.991, 0.3153, 0.8735], ["O", 0.8449, 0.1871, 0.8311], ["O", 0.5586, 0.6049, 0.9213], ["B", 0.3102, 0.88, 0.8989], ["O", 0.4184, 0.339, 0.7739], ["B", 0.896, 0.9371, 0.692], ["O", 0.0803, 0.3898, 0.921], ["B", 0.1145, 0.1538, 0.701], ["O", 0.8451, 0.6521, 0.6282], ["O", 0.4194, 0.6971, 0.8037], ["B", 0.5027, 0.6871, 0.8245], ["O", 0.1084, 0.9136, 0.7432], ["O", 0.6749, 0.0943, 0.6727], ["O", 0.5306, 0.4503, 0.7297], ["O", 0.0165, 0.755, 0.9213], ["O", 0.7896, 0.8915, 0.6717], ["B", 0.7109, 0.048, 0.7615], ["O", 0.2242, 0.5715, 0.6817], ["O", 0.1942, 0.3005, 0.697], ["O", 0.6228, 0.3139, 0.9645], ["O", 0.2496, 0.1296, 0.8608], ["O", 0.5013, 0.4649, 0.6284], ["B", 0.8101, 0.9009, 0.6428], ["O", 0.9012, 0.4383, 0.9032], ["B", 0.8007, 0.4152, 0.8825], ["B", 0.9923, 0.3835, 0.8993], ["B", 0.2841, 0.6844, 0.8049], ["O", 0.3737, 0.2056, 0.6289], ["O", 0.8677, 0.6909, 0.9638], ["B", 0.4063, 0.6212, 0.7324], ["O", 0.5783, 0.8473, 0.8977], ["O", 0.0872, 0.1183, 0.7596], ["B", 0.0949, 0.9181, 0.7116], ["O", 0.3322, 0.8295, 0.9243], ["B", 0.8915, 0.5707, 0.6432], ["O", 0.4234, 0.1562, 0.7464], ["B", 0.9328, 0.7479, 0.8985], ["B", 0.2961, 0.8938, 0.692], ["B", 0.7032, 0.0709, 0.8346], ["B", 0.5652, 0.5561, 0.709], ["B", 0.4892, 0.2771, 0.9525], ["O", 0.2191, 0.8894, 0.8372], ["O", 0.5857, 0.0566, 0.8205], ["B", 0.8848, 0.2864, 0.8537], ["O", 0.5013, 0.6397, 0.7104], ["B", 0.3544, 0.1247, 0.8772], ["O", 0.4946, 0.504, 0.9671], ["B", 0.5742, 0.377, 0.87], ["B", 0.512, 0.4879, 0.9382], ["B", 0.5845, 0.8502, 0.8678], ["B", 0.9623, 0.3733, 0.7612], ["B", 0.2374, 0.7814, 0.8484], ["O", 0.8014, 0.1553, 0.6285], ["O", 0.9437, 0.3231, 0.683], ["O", 0.1596, 0.3588, 0.9654], ["O", 0.5395, 0.4444, 0.8489], ["Nb", 0.9896, 0.177, 0.7854], ["O", 0.3392, 0.7043, 0.9652], ["O", 0.7836, 0.6101, 0.836], ["O", 0.1894, 0.8275, 0.6294], ["O", 0.3428, 0.848, 0.6688], ["Nb", 0.1351, 0.3969, 0.6703], ["O", 0.6838, 0.8402, 0.6271], ["B", 0.5027, 0.336, 0.6308], ["O", 0.4721, 0.9663, 0.9647], ["O", 0.9416, 0.2606, 0.7437], ["Nb", 0.1432, 0.0126, 0.8285], ["O", 0.8643, 0.5472, 0.6716], ["O", 0.9707, 0.5139, 0.6295], ["O", 0.5016, 0.7281, 0.8528], ["O", 0.6442, 0.1222, 0.771], ["O", 0.0276, 0.3729, 0.7873], ["O", 0.1541, 0.8406, 0.6971], ["O", 0.9478, 0.9725, 0.63], ["O", 0.494, 0.2334, 0.876], ["B", 0.3965, 0.0215, 0.7379], ["O", 0.2265, 0.6917, 0.7794], ["B", 0.7842, 0.5657, 0.6926], ["O", 0.4857, 0.3548, 0.9291], ["B", 0.8977, 0.0647, 0.9521], ["O", 0.5932, 0.6376, 0.8169], ["O", 0.2778, 0.7844, 0.8764], ["O", 0.6636, 0.5763, 0.6878], ["O", 0.361, 0.1797, 0.9654], ["O", 0.3664, 0.9188, 0.759], ["B", 0.4353, 0.4305, 0.7515], ["B", 0.5766, 0.1244, 0.7958], ["B", 0.8967, 0.7303, 0.8472], ["O", 0.8549, 0.1531, 0.9658], ["O", 0.9831, 0.0171, 0.9657], ["O", 0.1885, 0.0137, 0.7894], ["O", 0.6875, 0.9781, 0.8562], ["O", 0.8239, 0.5582, 0.7207], ["O", 0.7028, 0.0147, 0.733], ["O", 0.9663, 0.7192, 0.8717], ["B", 0.38, 0.8355, 0.9512], ["O", 0.5004, 0.195, 0.7965], ["O", 0.911, 0.4638, 0.7557], ["B", 0.6694, 0.0903, 0.6432], ["O", 0.5399, 0.0238, 0.6284], ["B", 0.8258, 0.4439, 0.7319], ["O", 0.4032, 0.9963, 0.7095], ["B", 0.6388, 0.5644, 0.8341], ["B", 0.0846, 0.4121, 0.9501], ["O", 0.7961, 0.3436, 0.8572], ["O", 0.8455, 0.0142, 0.9256], ["O", 0.959, 0.0864, 0.6994]]}, "structure_after_r2scan": {"lattice_angstrom": [[9.228, 5.328, 0.0], [-9.228, 5.328, 0.0], [0.0, 0.0, 46.16]], "sites_fractional": [["Si", 0.9959, 0.502, 0.5934], ["Si", 0.1719, 0.8321, 0.5943], ["Si", 0.9916, 0.9952, 0.5947], ["Si", 0.1669, 0.336, 0.595], ["Si", 0.3316, 0.6703, 0.5933], ["Si", 0.336, 0.1689, 0.5937], ["Si", 0.5006, 0.4983, 0.5933], ["Si", 0.6686, 0.834, 0.5923], ["Si", 0.5091, 0.0056, 0.5937], ["Si", 0.6634, 0.3341, 0.5916], ["Si", 0.8362, 0.6638, 0.5935], ["Si", 0.8301, 0.1666, 0.5927], ["C", 0.1643, 0.6651, 0.5792], ["C", 0.3371, 0.0016, 0.5813], ["C", 0.1639, 0.1646, 0.5825], ["C", 0.3345, 0.5027, 0.5812], ["C", 0.5014, 0.8347, 0.5802], ["C", 0.4977, 0.3333, 0.5777], ["C", 0.6685, 0.6659, 0.5807], ["C", 0.8329, 0.0017, 0.5789], ["C", 0.668, 0.1705, 0.5787], ["C", 0.831, 0.4983, 0.5788], ["C", 0.0032, 0.8341, 0.5813], ["C", 0.9996, 0.3347, 0.5813], ["Si", 0.1658, 0.6661, 0.539], ["Si", 0.3343, 0.0004, 0.5397], ["Si", 0.1658, 0.1659, 0.5401], ["Si", 0.3336, 0.5005, 0.5397], ["Si", 0.5002, 0.8337, 0.5392], ["Si", 0.4995, 0.3332, 0.5382], ["Si", 0.6669, 0.6659, 0.5393], ["Si", 0.8335, 0.0005, 0.5388], ["Si", 0.6667, 0.1673, 0.5386], ["Si", 0.8327, 0.4995, 0.5386], ["Si", 0.0009, 0.8335, 0.5397], ["Si", 0.9999, 0.3337, 0.5396], ["C", 0.1667, 0.5, 0.5256], ["C", 0.3333, 0.8333, 0.5256], ["C", 0.1667, 1.0, 0.5256], ["C", 0.3333, 0.3333, 0.5256], ["C", 0.5, 0.6667, 0.5256], ["C", 0.5, 0.1667, 0.5256], ["C", 0.6667, 0.5, 0.5256], ["C", 0.8333, 0.8333, 0.5256], ["C", 0.6667, 1.0, 0.5256], ["C", 0.8333, 0.3333, 0.5256], ["C", 0.0, 0.6667, 0.5256], ["C", 0.0, 0.1667, 0.5256], ["Si", 0.1667, 0.5, 0.4846], ["Si", 0.3333, 0.8333, 0.4846], ["Si", 0.1667, 1.0, 0.4846], ["Si", 0.3333, 0.3333, 0.4846], ["Si", 0.5, 0.6667, 0.4846], ["Si", 0.5, 0.1667, 0.4846], ["Si", 0.6667, 0.5, 0.4846], ["Si", 0.8333, 0.8333, 0.4846], ["Si", 0.6667, 1.0, 0.4846], ["Si", 0.8333, 0.3333, 0.4846], ["Si", 0.0, 0.6667, 0.4846], ["Si", 0.0, 0.1667, 0.4846], ["C", 0.1667, 0.6667, 0.4709], ["C", 0.3333, 0.0, 0.4709], ["C", 0.1667, 0.1667, 0.4709], ["C", 0.3333, 0.5, 0.4709], ["C", 0.5, 0.8333, 0.4709], ["C", 0.5, 0.3333, 0.4709], ["C", 0.6667, 0.6667, 0.4709], ["C", 0.8333, 0.0, 0.4709], ["C", 0.6667, 0.1667, 0.4709], ["C", 0.8333, 0.5, 0.4709], ["C", 0.0, 0.8333, 0.4709], ["C", 0.0, 0.3333, 0.4709], ["Si", 0.1667, 0.6667, 0.43], ["Si", 0.3333, 0.0, 0.43], ["Si", 0.1667, 0.1667, 0.43], ["Si", 0.3333, 0.5, 0.43], ["Si", 0.5, 0.8333, 0.43], ["Si", 0.5, 0.3333, 0.43], ["Si", 0.6667, 0.6667, 0.43], ["Si", 0.8333, 0.0, 0.43], ["Si", 0.6667, 0.1667, 0.43], ["Si", 0.8333, 0.5, 0.43], ["Si", 0.0, 0.8333, 0.43], ["Si", 0.0, 0.3333, 0.43], ["C", 1.0, 0.5, 0.4165], ["C", 0.1667, 0.8333, 0.4165], ["C", 0.0, 0.0, 0.4165], ["C", 0.1667, 0.3333, 0.4165], ["C", 0.3333, 0.6667, 0.4165], ["C", 0.3333, 0.1667, 0.4165], ["C", 0.5, 0.5, 0.4165], ["C", 0.6667, 0.8333, 0.4165], ["C", 0.5, 1.0, 0.4165], ["C", 0.6667, 0.3333, 0.4165], ["C", 0.8333, 0.6667, 0.4165], ["C", 0.8333, 0.1667, 0.4165], ["Si", 1.0, 0.5, 0.3755], ["Si", 0.1667, 0.8333, 0.3755], ["Si", 0.0, 0.0, 0.3755], ["Si", 0.1667, 0.3333, 0.3755], ["Si", 0.3333, 0.6667, 0.3755], ["Si", 0.3333, 0.1667, 0.3755], ["Si", 0.5, 0.5, 0.3755], ["Si", 0.6667, 0.8333, 0.3755], ["Si", 0.5, 1.0, 0.3755], ["Si", 0.6667, 0.3333, 0.3755], ["Si", 0.8333, 0.6667, 0.3755], ["Si", 0.8333, 0.1667, 0.3755], ["C", 0.1667, 0.6667, 0.3618], ["C", 0.3333, 0.0, 0.3618], ["C", 0.1667, 0.1667, 0.3618], ["C", 0.3333, 0.5, 0.3618], ["C", 0.5, 0.8333, 0.3618], ["C", 0.5, 0.3333, 0.3618], ["C", 0.6667, 0.6667, 0.3618], ["C", 0.8333, 0.0, 0.3618], ["C", 0.6667, 0.1667, 0.3618], ["C", 0.8333, 0.5, 0.3618], ["C", 0.0, 0.8333, 0.3618], ["C", 0.0, 0.3333, 0.3618], ["H", 0.1667, 0.6667, 0.3387], ["H", 0.3333, 0.0, 0.3387], ["H", 0.1667, 0.1667, 0.3387], ["H", 0.3333, 0.5, 0.3387], ["H", 0.5, 0.8333, 0.3387], ["H", 0.5, 0.3333, 0.3387], ["H", 0.6667, 0.6667, 0.3387], ["H", 0.8333, 0.0, 0.3387], ["H", 0.6667, 0.1667, 0.3387], ["H", 0.8333, 0.5, 0.3387], ["H", 0.0, 0.8333, 0.3387], ["H", 0.0, 0.3333, 0.3387], ["Si", 0.0033, 0.4945, 0.9996], ["Si", 0.1601, 0.8298, 0.0011], ["Si", 0.9981, 0.0031, 0.001], ["Si", 0.167, 0.3371, 0.0009], ["Si", 0.3345, 0.6702, 0.0012], ["Si", 0.3358, 0.1667, 0.0005], ["Si", 0.4986, 0.5003, 0.0018], ["Si", 0.666, 0.8304, 0.9993], ["Si", 0.4943, 0.9911, 0.9993], ["Si", 0.6593, 0.3292, 0.999], ["Si", 0.8382, 0.6689, 0.9996], ["Si", 0.8355, 0.1629, 0.0005], ["C", 0.1645, 0.6649, 0.014], ["C", 0.3307, 0.9968, 0.0132], ["C", 0.1687, 0.1687, 0.0128], ["C", 0.3331, 0.5025, 0.0143], ["C", 0.5024, 0.8325, 0.0143], ["C", 0.4992, 0.3334, 0.0148], ["C", 0.6696, 0.666, 0.013], ["C", 0.8301, 0.9965, 0.0146], ["C", 0.6645, 0.1631, 0.0112], ["C", 0.8333, 0.4967, 0.0111], ["C", 0.9987, 0.8361, 0.0144], ["C", 0.9982, 0.33, 0.0148], ["Si", 0.166, 0.666, 0.0546], ["Si", 0.3327, 0.9992, 0.0544], ["Si", 0.1672, 0.1672, 0.0543], ["Si", 0.333, 0.5006, 0.0549], ["Si", 0.501, 0.8334, 0.0547], ["Si", 0.4999, 0.3334, 0.0549], ["Si", 0.6678, 0.6671, 0.0543], ["Si", 0.8322, 0.9988, 0.0548], ["Si", 0.6661, 0.1657, 0.0537], ["Si", 0.8331, 0.499, 0.0537], ["Si", 0.9994, 0.834, 0.0548], ["Si", 0.9995, 0.3327, 0.0549], ["C", 0.1667, 0.5, 0.0681], ["C", 0.3333, 0.8333, 0.0681], ["C", 0.1667, 1.0, 0.0681], ["C", 0.3333, 0.3333, 0.0681], ["C", 0.5, 0.6667, 0.0681], ["C", 0.5, 0.1667, 0.0681], ["C", 0.6667, 0.5, 0.0681], ["C", 0.8333, 0.8333, 0.0681], ["C", 0.6667, 1.0, 0.0681], ["C", 0.8333, 0.3333, 0.0681], ["C", 0.0, 0.6667, 0.0681], ["C", 0.0, 0.1667, 0.0681], ["Si", 0.1667, 0.5, 0.1091], ["Si", 0.3333, 0.8333, 0.1091], ["Si", 0.1667, 1.0, 0.1091], ["Si", 0.3333, 0.3333, 0.1091], ["Si", 0.5, 0.6667, 0.1091], ["Si", 0.5, 0.1667, 0.1091], ["Si", 0.6667, 0.5, 0.1091], ["Si", 0.8333, 0.8333, 0.1091], ["Si", 0.6667, 1.0, 0.1091], ["Si", 0.8333, 0.3333, 0.1091], ["Si", 0.0, 0.6667, 0.1091], ["Si", 0.0, 0.1667, 0.1091], ["C", 0.1667, 0.6667, 0.1228], ["C", 0.3333, 0.0, 0.1228], ["C", 0.1667, 0.1667, 0.1228], ["C", 0.3333, 0.5, 0.1228], ["C", 0.5, 0.8333, 0.1228], ["C", 0.5, 0.3333, 0.1228], ["C", 0.6667, 0.6667, 0.1228], ["C", 0.8333, 0.0, 0.1228], ["C", 0.6667, 0.1667, 0.1228], ["C", 0.8333, 0.5, 0.1228], ["C", 0.0, 0.8333, 0.1228], ["C", 0.0, 0.3333, 0.1228], ["Si", 0.1667, 0.6667, 0.1637], ["Si", 0.3333, 0.0, 0.1637], ["Si", 0.1667, 0.1667, 0.1637], ["Si", 0.3333, 0.5, 0.1637], ["Si", 0.5, 0.8333, 0.1637], ["Si", 0.5, 0.3333, 0.1637], ["Si", 0.6667, 0.6667, 0.1637], ["Si", 0.8333, 0.0, 0.1637], ["Si", 0.6667, 0.1667, 0.1637], ["Si", 0.8333, 0.5, 0.1637], ["Si", 0.0, 0.8333, 0.1637], ["Si", 0.0, 0.3333, 0.1637], ["C", 1.0, 0.5, 0.1772], ["C", 0.1667, 0.8333, 0.1772], ["C", 0.0, 0.0, 0.1772], ["C", 0.1667, 0.3333, 0.1772], ["C", 0.3333, 0.6667, 0.1772], ["C", 0.3333, 0.1667, 0.1772], ["C", 0.5, 0.5, 0.1772], ["C", 0.6667, 0.8333, 0.1772], ["C", 0.5, 1.0, 0.1772], ["C", 0.6667, 0.3333, 0.1772], ["C", 0.8333, 0.6667, 0.1772], ["C", 0.8333, 0.1667, 0.1772], ["Si", 1.0, 0.5, 0.2182], ["Si", 0.1667, 0.8333, 0.2182], ["Si", 0.0, 0.0, 0.2182], ["Si", 0.1667, 0.3333, 0.2182], ["Si", 0.3333, 0.6667, 0.2182], ["Si", 0.3333, 0.1667, 0.2182], ["Si", 0.5, 0.5, 0.2182], ["Si", 0.6667, 0.8333, 0.2182], ["Si", 0.5, 1.0, 0.2182], ["Si", 0.6667, 0.3333, 0.2182], ["Si", 0.8333, 0.6667, 0.2182], ["Si", 0.8333, 0.1667, 0.2182], ["C", 0.1667, 0.6667, 0.2318], ["C", 0.3333, 0.0, 0.2318], ["C", 0.1667, 0.1667, 0.2318], ["C", 0.3333, 0.5, 0.2318], ["C", 0.5, 0.8333, 0.2318], ["C", 0.5, 0.3333, 0.2318], ["C", 0.6667, 0.6667, 0.2318], ["C", 0.8333, 0.0, 0.2318], ["C", 0.6667, 0.1667, 0.2318], ["C", 0.8333, 0.5, 0.2318], ["C", 0.0, 0.8333, 0.2318], ["C", 0.0, 0.3333, 0.2318], ["H", 0.1667, 0.6667, 0.255], ["H", 0.3333, 0.0, 0.255], ["H", 0.1667, 0.1667, 0.255], ["H", 0.3333, 0.5, 0.255], ["H", 0.5, 0.8333, 0.255], ["H", 0.5, 0.3333, 0.255], ["H", 0.6667, 0.6667, 0.255], ["H", 0.8333, 0.0, 0.255], ["H", 0.6667, 0.1667, 0.255], ["H", 0.8333, 0.5, 0.255], ["H", 0.0, 0.8333, 0.255], ["H", 0.0, 0.3333, 0.255], ["O", 0.2369, 0.631, 0.8306], ["O", 0.8064, 0.0189, 0.7809], ["O", 0.9477, 0.8321, 0.7018], ["O", 0.3824, 0.7188, 0.7353], ["B", 0.2872, 0.7817, 0.6427], ["O", 0.1823, 0.046, 0.704], ["B", 0.1321, 0.9813, 0.7627], ["O", 0.7717, 0.3034, 0.7194], ["O", 0.2924, 0.9569, 0.8936], ["O", 0.6653, 0.827, 0.9635], ["B", 0.4545, 0.2187, 0.7706], ["O", 0.3714, 0.4988, 0.7501], ["Nb", 0.8161, 0.1674, 0.7046], ["O", 0.6347, 0.3353, 0.6272], ["Nb", 0.6948, 0.8122, 0.9218], ["O", 0.0243, 0.4814, 0.9642], ["O", 0.3244, 0.6906, 0.6282], ["O", 0.6852, 0.412, 0.8905], ["B", 0.004, 0.7468, 0.9508], ["B", 0.3365, 0.7693, 0.7574], ["O", 0.823, 0.7678, 0.9024], ["O", 0.9396, 0.8111, 0.8314], ["O", 0.1678, 0.3453, 0.63], ["O", 0.0651, 0.099, 0.8174], ["O", 0.1328, 0.813, 0.9658], ["O", 0.0147, 0.3311, 0.8733], ["O", 0.8691, 0.1882, 0.832], ["O", 0.5517, 0.6089, 0.9214], ["B", 0.3009, 0.8354, 0.8979], ["O", 0.4133, 0.3218, 0.7723], ["B", 0.9045, 0.9199, 0.6914], ["O", 0.1037, 0.4075, 0.9211], ["B", 0.1272, 0.1315, 0.7009], ["O", 0.8495, 0.6499, 0.6287], ["O", 0.4435, 0.683, 0.8028], ["B", 0.514, 0.6511, 0.8234], ["O", 0.1064, 0.8803, 0.7435], ["O", 0.6879, 0.0906, 0.6726], ["O", 0.5494, 0.448, 0.7313], ["O", 0.0153, 0.7394, 0.9216], ["O", 0.7967, 0.8787, 0.6716], ["B", 0.7258, 0.0479, 0.761], ["O", 0.2623, 0.5571, 0.6829], ["O", 0.2125, 0.2768, 0.6962], ["O", 0.6213, 0.3168, 0.9639], ["O", 0.2531, 0.0911, 0.8571], ["O", 0.5023, 0.4631, 0.6284], ["B", 0.8137, 0.896, 0.6427], ["O", 0.9051, 0.427, 0.9051], ["B", 0.7924, 0.3826, 0.8863], ["B", 0.0104, 0.3919, 0.8997], ["B", 0.3061, 0.6646, 0.8042], ["O", 0.3749, 0.2041, 0.6288], ["O", 0.8691, 0.6877, 0.964], ["B", 0.4239, 0.618, 0.732], ["O", 0.6011, 0.8551, 0.8925], ["O", 0.0967, 0.0904, 0.7595], ["B", 0.0984, 0.8914, 0.7118], ["O", 0.3447, 0.8066, 0.9232], ["B", 0.9, 0.57, 0.643], ["O", 0.4317, 0.146, 0.7453], ["B", 0.9271, 0.7294, 0.8995], ["B", 0.3017, 0.8752, 0.6922], ["B", 0.7271, 0.0688, 0.8322], ["B", 0.5886, 0.5556, 0.7109], ["B", 0.4872, 0.2799, 0.9523], ["O", 0.2078, 0.8352, 0.8368], ["O", 0.6116, 0.07, 0.8202], ["B", 0.896, 0.2778, 0.8556], ["O", 0.5296, 0.6435, 0.712], ["B", 0.3405, 0.0792, 0.8774], ["O", 0.4915, 0.5065, 0.9672], ["B", 0.5593, 0.3303, 0.8748], ["B", 0.5064, 0.4911, 0.9383], ["B", 0.6099, 0.8369, 0.863], ["B", 0.9957, 0.3607, 0.7592], ["B", 0.2354, 0.7331, 0.8481], ["O", 0.8055, 0.1545, 0.628], ["O", 0.9695, 0.3144, 0.6827], ["O", 0.1627, 0.3579, 0.9658], ["O", 0.5251, 0.3887, 0.852], ["Nb", 0.0061, 0.1563, 0.7853], ["O", 0.3383, 0.6934, 0.966], ["O", 0.7666, 0.5609, 0.8386], ["O", 0.1972, 0.8254, 0.6293], ["O", 0.347, 0.832, 0.6685], ["Nb", 0.1615, 0.3843, 0.6707], ["O", 0.6867, 0.8407, 0.6274], ["B", 0.5042, 0.3344, 0.6308], ["O", 0.4653, 0.956, 0.9642], ["O", 0.9641, 0.2441, 0.7421], ["Nb", 0.1367, 0.9622, 0.8273], ["O", 0.882, 0.547, 0.6717], ["O", 0.9761, 0.5132, 0.6287], ["O", 0.5329, 0.7039, 0.8514], ["O", 0.6635, 0.1265, 0.7702], ["O", 0.0609, 0.3569, 0.7853], ["O", 0.159, 0.8146, 0.6978], ["O", 0.9505, 0.9697, 0.6298], ["O", 0.4769, 0.1892, 0.8829], ["B", 0.4081, 0.0119, 0.7374], ["O", 0.2502, 0.6865, 0.78], ["B", 0.8073, 0.5646, 0.6939], ["O", 0.4801, 0.3585, 0.9292], ["B", 0.9, 0.0632, 0.952], ["O", 0.5679, 0.5644, 0.8166], ["O", 0.2678, 0.7329, 0.8767], ["O", 0.6852, 0.5729, 0.6897], ["O", 0.3603, 0.1794, 0.9652], ["O", 0.3824, 0.9136, 0.7591], ["B", 0.4423, 0.421, 0.751], ["B", 0.5969, 0.1302, 0.7951], ["B", 0.8821, 0.6868, 0.8473], ["O", 0.857, 0.152, 0.9654], ["O", 0.9849, 0.0157, 0.9656], ["O", 0.1972, 0.9839, 0.7891], ["O", 0.7088, 0.9539, 0.8478], ["O", 0.8508, 0.554, 0.7216], ["O", 0.715, 0.0113, 0.7327], ["O", 0.9497, 0.6884, 0.873], ["B", 0.3811, 0.8218, 0.9513], ["O", 0.5151, 0.1954, 0.795], ["O", 0.9537, 0.4591, 0.7535], ["B", 0.6754, 0.088, 0.643], ["O", 0.544, 0.0222, 0.6289], ["B", 0.8597, 0.4407, 0.7313], ["O", 0.4081, 0.9814, 0.7091], ["B", 0.6206, 0.505, 0.8359], ["B", 0.0953, 0.4185, 0.9505], ["O", 0.7845, 0.302, 0.8623], ["O", 0.8501, 0.0133, 0.9251], ["O", 0.9724, 0.0693, 0.6989]]}, "definitions": "The barrier for holes is the channel's valence edge less the insulator's, and that for electrons is the insulator's conduction edge less the channel's. By our own rule, the glass's valence edge passes over one filled level for every 20 anions, which in oxides usually puts it 0.2 to 0.7 eV under the highest, and with nitrogen can put it further. Its conduction edge passes over up to as many empty levels that are spread over fewer than ten atoms.", "run_times": ["r²SCAN and HSE06 on the channel's crystal (8 atoms): 8 s on 16 vCPUs (Intel Xeon).", "melt, quench and vibrations of the glass with PET-MAD, 6 runs (130 atoms): 2,353 to 3,696 s each on 4 vCPUs (AMD EPYC).", "r²SCAN relaxation of the glass in the DFT code, 6 runs (130 atoms): 389 to 1,082 s each on 16 vCPUs (AMD EPYC, Intel Xeon).", "levels of the glass in the DFT code, once with HSE06 and twice with dielectric-dependent PBE0, 6 runs (130 atoms): 243 to 851 s each on 16 vCPUs (AMD EPYC, Intel Xeon).", "melt and quench of the insulator on the channel with PET-MAD, 10 runs (300 atoms): 945 to 2,465 s each on 16 vCPUs (AMD EPYC).", "r²SCAN relaxation of the stack in the DFT code, 10 runs (396 atoms): 237 to 550 s each on 16 vCPUs (AMD EPYC, Intel Xeon)."]}